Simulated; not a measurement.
{"formula": "Rb2LiTiBr6", "space_group": "C2/m", "property": "band gap", "method": {"name": "HSE06, without phonons or spin–orbit coupling", "program": "dft", "known_error": "In our tests on 44 magnetic insulators of 3d metals, HSE06 missed the measured gap, mostly an edge of absorption, by 0.7 eV on average, and was usually too wide."}, "notes": ["HSE06 can hold up moments and open a false gap in a compound that is really a metal, as many with one d electron or a mixed valence are.", "Coordinates of k are in the reciprocal axes of the conventional cell.", "The remaining notes are on the crystal's structure and ground state.", "r²SCAN+U+rVV10 can choose the wrong magnetic order, or give one to a crystal that really has none.", "A U can give moments to a compound with one d electron that really has none, as it does the metal SrVO₃, and VO₂, whose ions really pair.", "With a U, an order of the d orbitals can distort a crystal far more than it really does."], "caution": "The crystal's structure or ground state is in some doubt; see the notes after the results.", "values": {"band_gap_eV": 2.4, "gap_type": "direct", "valence_top_at": "zone-boundary point k = (1, 0, −0.5)", "conduction_bottom_at": "zone-boundary point k = (1, 0, −0.5)", "least_direct_gap_eV": 2.4, "sizes_of_the_largest_moments_within_atomic_spheres_μB": {"Ti": 0.86}}, "structure": {"cell": {"a": 12.777, "b": 7.374, "c": 6.306, "beta": 92.61}, "sites": [["Rb", "4i", 0.3302, 0, 0.2594], ["Li", "2a", 0, 0, 0], ["Ti", "2c", 0, 0, 0.5], ["Br", "4i", 0.1657, 0, 0.7586], ["Br", "8j", 0.082, 0.2478, 0.2703]], "relaxed_in": "r²SCAN+U+rVV10 (U = 1.4 eV on Ti)", "starting_structure": "a calculated one, made by putting other elements into a structure from the Materials Project or the Crystallography Open Database and relaxing it with the learned potential PET-OMat"}, "ground_state": {"method": "r²SCAN+U+rVV10", "program": "dft", "energy_above_hull_meV_per_atom": 0, "band_gap_eV": 1.51, "magnetic_order": "ferromagnetic", "kind_of_order_is_decided_in_this_method": false}, "notes_on_the_results": {"notes": ["Both edges belong to the majority spin.", "The remaining notes are on the crystal's structure and ground state.", "The crystal's relaxation began in space group P-3m1 with 10 atoms in the primitive cell, and didn't keep that symmetry.", "The magnetic order is undecided, since the lowest states are too close to rank with confidence.", "The gap depends on the order: in r²SCAN+U+rVV10 and on the same k-points, another state, with opposed spins and no net moment, has a gap that is 0.23 eV wider."]}, "run_times": {"this_property": ["HSE06 single point with band energies (10 atoms, 30 k-points, bands at 4 k-points, spin-polarised): 61 s on 16 vCPUs (Intel Xeon)."]}}